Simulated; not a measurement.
{"formula": "CuGe2P3", "space_group": "Cc", "property": "elastic stiffness", "method": {"name": "r²SCAN, from the stresses under strains of about 1% with the atoms relaxed, at 0 K", "program": "dft", "known_error": "In our tests of r²SCAN on semiconductors and insulators without moments, the bulk modulus was typically 6% from the measured one (167 crystals), and the shear modulus 4%, mostly too high (57)."}, "notes": ["The constants are the independent ones, in Voigt's notation, with x along a and y in the plane of a and b.", "The first three moduli are a polycrystal's, as Hill's means of Reuss's and Voigt's bounds, and they give the sound speeds and the Debye temperature. The hydrostatic bulk modulus is a single crystal's, in the limit of zero pressure. The minimum conductivity is Cahill's estimate of what vibrations alone would carry in the same solid fully disordered, at high temperature, and isn't the crystal's.", "An elastically stable crystal can still have unstable vibrations."], "caution": "The crystal's structure or ground state is in some doubt; see the notes after the results.", "structure": {"cell": {"a": 6.535, "b": 11.348, "c": 6.549, "beta": 109.2}, "sites": [["Cu", "4a", 0, 0.0843, 0], ["Ge", "4a", 0.0035, 0.2477, 0.4945], ["Ge", "4a", 0.4824, 0.0823, 0.493], ["P", "4a", 0.1103, 0.078, 0.3638], ["P", "4a", 0.1195, 0.2469, 0.8781], ["P", "4a", 0.1354, 0.4179, 0.3748]], "relaxed_in": "r²SCAN", "starting_structure": "a calculated one from the Alexandria database"}, "values": {"bulk_modulus_GPa": 90.3, "shear_modulus_GPa": 59.3, "young_modulus_GPa": 146, "poisson_ratio": 0.23, "elastically_stable": true, "elastic_constants_GPa": {"C11": 185, "C12": 49.8, "C13": 39.5, "C22": 182, "C23": 39.9, "C33": 187, "C44": 50.3, "C55": 51.1, "C66": 65.9, "C15": 15.5, "C25": -15.5, "C35": 0.0, "C46": -14.6}, "density_g_per_cm3": 4.37, "hydrostatic_bulk_modulus_GPa": 90.3, "bulk_modulus_bounds_GPa": [90.3, 90.3], "shear_modulus_bounds_GPa": [56.8, 61.8], "universal_anisotropy_index": 0.44, "bulk_over_shear_modulus": 1.52, "young_moduli_along_x_y_z_GPa": [159, 157, 174], "linear_compressibilities_along_x_y_z_per_TPa": [3.61, 3.67, 3.8], "longitudinal_sound_speed_km_per_s": 6.23, "transverse_sound_speed_km_per_s": 3.68, "mean_sound_speed_km_per_s": 4.08, "debye_temperature_K": 454, "minimum_lattice_thermal_conductivity_W_per_m_K": 1.1}, "measured": ["Measured on CuGe2P3 (alloy, F-43m): Debye temperature 429 K (from elastic constants, quoted from the elastic-constant study of Tu Hailing et al.).", "Measured on CuGe2P3 (sphalerite, F-43m): Debye temperature 710 K (calorimetric, high-temperature limit, approximate, from heat capacity at 180-550 K, heat flow calorimetry).", "Measured on CuGe2P3 (E1, F-43m): bulk modulus 86.7 GPa.", "Measured on CuGe2P3 (alloy, F-43m): bulk modulus 86.7 GPa.", "Measured on CuGe2P3 (phase not stated): density 4.318 g/cm³."], "ground_state": {"method": "r²SCAN", "program": "dft", "energy_above_hull_meV_per_atom": 0, "magnetic_order": "none"}, "notes_on_the_results": {"notes": ["The remaining notes are on the crystal's structure and ground state.", "In r²SCAN, a gap as narrow as this crystal's is often half the real one, or less."]}, "run_times": {"this_property": ["r²SCAN relaxation in a fixed cell for the elastic constants, 8 runs (12 atoms, 11×11×11 k-mesh): from 2.9 min (4 steps) to 14 min (6 steps) on 16 vCPUs, summing to 49 min."]}}